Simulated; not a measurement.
{"title": "On α-AlF₃(01-12) at its fivefold site, one Al atom takes 1 OiPr in exchange for the surface's halide", "sort": "ligand exchange", "process": "A model of a step in thermal atomic layer etching. Materials and reagents are varied systematically, so this pair needn't be a known or workable etch.", "surface": "α-AlF₃(01-12) at its fivefold site. The reacting atom is one of the top Al atoms, chosen for its low coordination. It starts with 5 F as neighbours, of which no F is terminal.", "notation": "Each energy is that of its equation's right side less the left, so it's negative where energy is released. What isn't in square brackets is a gas. OiPr is isopropoxide.", "series": [{"series": "On fluorides and fluorinated surfaces, a metal atom takes 1 OiPr in exchange for the surface's halide", "what_changes": "the surface", "here": "α-AlF₃(01-12) at its fivefold site"}, {"series": "On surfaces of AlF₃, a metal atom takes 1 OiPr in exchange for the surface's halide", "what_changes": "the face or the site", "here": "α-AlF₃(01-12) at its fivefold site"}, {"series": "On α-AlF₃(01-12) at its fivefold site, one Al atom takes 1 of an anionic ligand in exchange for the surface's halide", "what_changes": "the ligand", "here": "OiPr"}, {"series": "On α-AlF₃(01-12) at its fivefold site, one Al atom takes one OiPr after another", "what_changes": "their number", "here": 1}], "method": {"slab": "The slab was cut from the crystal, at r²SCAN+rVV10's lattice, as a stoichiometric and nonpolar one whose ending the learned potential PET-MAD chose. Both its sides were relaxed in r²SCAN+rVV10 before its lowest atoms were held. For this record DFT relaxed all but the 56 held atoms of the slab's 192 (Al₄₈F₁₄₄), in a periodic cell of 13.87 by 13.87 Å at 88° (1.92 nm²) that is 30 Å high.", "dft": "Plane-wave PAW DFT in our DFT code, with a cutoff of 570 eV (around which the plane waves fade out), the Γ point alone, Gaussian smearing of 0.02 eV and a dipole correction. Each gas is one molecule in a box, at the same cutoff. Structures were converged on r²SCAN+rVV10's own forces, to 0.03 eV/Å unless a doubt says otherwise, by our optimiser, in which a learned potential only chooses the next point. Each energy is then a single point with a search for lower electronic states, magnetic ones included. The values in HSE06-D3(BJ), rev-vdW-DF2, RPBE and ωB97M-V are such single points on r²SCAN+rVV10's structures, and not those methods' own minima or saddles. RPBE has no dispersion term, so can put a state that dispersion binds, as it does a large adsorbed molecule, far too high.", "search": "Each changed surface was searched with the potential PET-MAD-S 1.6, learned from r²SCAN without spin, with D3(BJ) added, in 144 to 576 relaxations from random starts, short hot dynamics, ligands placed anew and hops of anions. Only forms in which every ligand is whole and bonded to the reacting atom, and no other metal atom has moved by over 1.6 Å, were counted. Those counts include a deeper search, from new starts and with more moves of anions, for the surface without its Al atom and 3 F. The vacancy was also searched without the limit on moves. More starts were then made from these states' forms and their relatives' (with other ligands, or more or fewer, on this slab or a like one), and most were first relaxed and ranked with a second learned potential. Such a start led DFT to the given form of [the surface without its Al atom and 3 F, with its other metal atoms free to change sites]. This record's counts and times leave out that ranking, and the starts that weren't kept. Molecules' shapes and spins were searched with the learned potential OrbMol-v2. DFT relaxed the lowest one or few of each, and its own lowest is given. A lower form may exist.", "crystal": "The bulk crystal is AlF₃ in the space group R-3c, relaxed in r²SCAN+rVV10, with a 5×5×5 mesh of k-points."}, "known_errors": ["This sort missed our check against the temperatures at which chlorosilanes and TiCl₄ begin to etch fluoride powders, which tests only an order. Over 17 cases, the energy of an atom's whole removal from one flat face in r²SCAN+rVV10 put 28 of 38 like pairs (74%) in the measured order, where the mark was 75% and chance gives 50%. Those cases rest on seven slabs, and no other ligand or sort of surface was tested.", "A search with twice the effort and another seed led DFT to a form of one of the changed surfaces over 0.1 eV lower in 11 of 46 repeated cases (by up to 1.33 eV). Those repeats were made without any deeper search. On halides, slabs with 1.5 to 2.1 times the atoms changed 12 cases' energies by 0.076 eV on average (2.1% of their mean size), and by at most 0.22. VASP, on the same structures and where it found the same total moments, changed 26 cases' energies by 0.035 eV on average (1.3% of their mean size), and by at most 0.18. A finer k-mesh changed 24 cases' energies by 0.007 eV on average (0.2% of their mean size), and by at most 0.08.", "With two or more ligands on the atom, one search alone can miss a far lower form. ", "Molecules and crystals passed our check of the changes between like cases, against measured or tabulated enthalpies, which include the vibrations that these energies lack. r²SCAN+rVV10's mean errors, with their shares of the enthalpies' mean size, were 0.17 eV (5%) for 19 sublimations of halides, 0.10 eV (9%) for 13 gaseous dimers and adducts, 0.31 eV (33%) for 9 gas reactions that each exchange two to four F for Cl (half of it from InF₃ alone) and 0.33 eV (35%) for 4 reactions that form gaseous acetylacetonates. In the first two groups its values mostly lie above the enthalpies. On r²SCAN+rVV10's structures the four shares were 4, 8, 50 and 52% in HSE06-D3(BJ); 11, 10, 39 and 46% in rev-vdW-DF2; 43, 42, 41 and 53% in RPBE; 4, 5, 35 and 24% in ωB97M-V.", "Energies are electronic ones, extrapolated to no smearing, with no zero-point, thermal or entropy terms and no spin–orbit coupling. They hold for this slab and coverage, and the slab's size wasn't varied for this case.", "These are differences between minima. No barrier was calculated, nor any decomposition of the ligands, and each gas is the one written molecule, though some would condense or form larger ones."], "values": [{"quantity": "energy to take up the last ligand from its acid", "definition": "[the starting surface] + iPrOH → [the surface with 1 OiPr on its Al atom and 1 F fewer] + HF", "eV": {"r²SCAN+rVV10": -0.09, "HSE06-D3(BJ)": -0.05, "rev-vdW-DF2": -0.03, "RPBE": 0.77, "ωB97M-V": -0.15}, "agreement": "The 4 methods with dispersion agree on the sign, and span 0.12 eV. RPBE, without dispersion, has the opposite sign to r²SCAN+rVV10."}, {"quantity": "energy for the atom to leave with its ligands", "definition": "[the surface with 1 OiPr on its Al atom and 1 F fewer] → [the surface without its Al atom and 3 F] + AlF₂(OiPr)", "eV": {"r²SCAN+rVV10": 6.25, "HSE06-D3(BJ)": 5.71, "rev-vdW-DF2": 5.24, "RPBE": 3.0, "ωB97M-V": 6.06}, "agreement": "The 4 methods with dispersion agree on the sign, and span 1.01 eV, or 16% of r²SCAN+rVV10's value. RPBE, without dispersion, has the same sign as r²SCAN+rVV10."}, {"quantity": "energy for the atom to leave as its plain halide", "definition": "[the starting surface] → [the surface without its Al atom and 3 F] + AlF₃", "eV": {"r²SCAN+rVV10": 5.7, "HSE06-D3(BJ)": 5.23, "rev-vdW-DF2": 4.76, "RPBE": 3.24, "ωB97M-V": 5.46}, "agreement": "The 4 methods with dispersion agree on the sign, and span 0.94 eV, or 16% of r²SCAN+rVV10's value. RPBE, without dispersion, has the same sign as r²SCAN+rVV10."}, {"quantity": "energy of the whole removal from this site", "definition": "[the starting surface] + iPrOH → [the surface without its Al atom and 3 F] + AlF₂(OiPr) + HF", "eV": {"r²SCAN+rVV10": 6.16, "HSE06-D3(BJ)": 5.66, "rev-vdW-DF2": 5.21, "RPBE": 3.77, "ωB97M-V": 5.91}, "agreement": "The 4 methods with dispersion agree on the sign, and span 0.95 eV, or 15% of r²SCAN+rVV10's value. RPBE, without dispersion, has the same sign as r²SCAN+rVV10."}, {"quantity": "energy of the vacancy's healing", "definition": "[the surface without its Al atom and 3 F] → [the surface without its Al atom and 3 F, with its other metal atoms free to change sites]", "eV": {"r²SCAN+rVV10": -0.71, "HSE06-D3(BJ)": -0.54, "rev-vdW-DF2": -0.72, "RPBE": -0.78, "ωB97M-V": -0.74}, "agreement": "The 4 methods with dispersion agree on the sign, and span 0.20 eV, or 28% of r²SCAN+rVV10's value. RPBE, without dispersion, has the same sign as r²SCAN+rVV10."}, {"quantity": "energy of the whole removal from the bulk crystal", "definition": "[one Al atom's share of the bulk crystal] + iPrOH → AlF₂(OiPr) + HF", "eV": {"r²SCAN+rVV10": 3.9, "HSE06-D3(BJ)": 3.57, "rev-vdW-DF2": 3.28, "RPBE": 2.34, "ωB97M-V": 3.7}, "agreement": "The 4 methods with dispersion agree on the sign, and span 0.62 eV, or 16% of r²SCAN+rVV10's value. RPBE, without dispersion, has the same sign as r²SCAN+rVV10."}], "notes": ["The energies of leaving and removal are to the vacancy at the atom's own site. Adding the energy of healing gives them once its neighbours have moved."], "states": {"about": "All of these are r²SCAN+rVV10's, unless a key names another method. An atom's number is its place in the cell, and a bonded neighbour is any atom within about 1.3 times the sum of the covalent radii. A slab's gap and edges are those of the whole thin slab at its k-points, surface states and underside included, so they aren't the material's own. Where a molecule has no bound empty level, its LUMO is a state of its box. The dipole is the whole cell's, and is positive where its positive end is on top. Numbers differ from state to state. Positions are those of the reacting atom, its ligands and their bonded neighbours, or of the atoms around a vacancy, with the vacuum along +z.", "each": [{"state": "the starting surface", "formula": "Al₄₈F₁₄₄", "bonded_neighbours_Å": {"Al16": "F102 1.73, F103 1.75, F101 1.76, F100 1.76, F104 1.76"}, "bonds_that_tie_it_to_the_surface_Å": {"Al16": [1.73, 1.75, 1.76, 1.76, 1.76]}, "bader_charges_e": {"Al16": 2.66}, "gap_eV": {"r²SCAN+rVV10": 6.76, "HSE06-D3(BJ)": 8.2}, "band_edges_from_the_vacuum_eV": {"r²SCAN+rVV10": {"highest_filled": -10.18, "lowest_empty": -3.42}, "HSE06-D3(BJ)": {"highest_filled": -11.37, "lowest_empty": -3.17}}, "dipole_e_Å": 0.0, "positions_Å": "Al16 10.92 3.88 14.53; F100 12.66 4.09 14.42; F101 10.80 5.52 15.13; F102 10.51 4.20 12.88; F103 9.29 3.56 15.10; F104 11.20 2.14 14.41"}, {"state": "the surface with 1 OiPr on its Al atom and 1 F fewer", "formula": "Al₄₈C₃H₇OF₁₄₃", "other_starts_relaxed_by_dft_lie_higher_by_eV": [0.14, 0.29, 0.37], "bonded_neighbours_Å": {"Al16": "F101 1.76, F102 1.79, F103 1.79, F100 1.80, O192 1.81, C194 2.55"}, "bonds_that_tie_it_to_the_surface_Å": {"Al16": [1.76, 1.79, 1.79, 1.8]}, "ligands'_bonds_to_metal_atoms_Å": ["OiPr: O192–Al15 1.88, O192–Al16 1.81"], "rise_from_its_starting_place_Å": 0.1, "bader_charges_e": {"Al16": 2.64, "O192": -1.41, "sum over the ligands": -0.8}, "gap_eV": {"r²SCAN+rVV10": 5.9, "HSE06-D3(BJ)": 7.02}, "band_edges_from_the_vacuum_eV": {"r²SCAN+rVV10": {"highest_filled": -8.72, "lowest_empty": -2.82}, "HSE06-D3(BJ)": {"highest_filled": -9.58, "lowest_empty": -2.57}}, "dipole_e_Å": 0.63, "positions_Å": "Al15 11.13 7.30 14.94; Al16 10.94 3.92 14.63; F100 12.70 4.10 14.33; F101 10.54 4.21 12.94; F102 9.23 3.52 15.02; F103 11.20 2.15 14.47; O192 10.83 5.53 15.46; C193 10.96 5.29 16.94; C194 11.22 3.81 17.17; C195 9.71 5.74 17.66; H196 11.83 5.87 17.25; H197 10.34 3.18 17.02; H198 12.09 3.45 16.61; H199 11.52 3.65 18.20; H200 8.84 5.15 17.35; H201 9.85 5.60 18.73; H202 9.52 6.80 17.50"}, {"state": "iPrOH", "formula": "C₃H₈O", "bonded_neighbours_Å": {"H1": "O2 0.96"}, "bader_charges_e": {"H1": 0.55, "O2": -1.11}}, {"state": "HF", "formula": "HF", "bonded_neighbours_Å": {"H1": "F2 0.92"}, "bader_charges_e": {"H1": 0.72, "F2": -0.72}}, {"state": "the surface without its Al atom and 3 F", "formula": "Al₄₇F₁₄₁", "other_starts_relaxed_by_dft_lie_higher_by_eV": [0.11, 0.18, 0.31], "bonded_neighbours_Å": {"F100": "Al14 1.70", "F101": "Al17 1.64", "Al35": "F176 1.64, F146 1.74, F91 1.78, F103 1.85, F141 1.87", "Al15": "F174 1.64, F98 1.77, F97 1.80, F99 1.82, F137 1.84", "Al17": "F101 1.64, F60 1.76, F114 1.81, F64 1.83, F102 1.83", "Al44": "F179 1.64, F171 1.72, F166 1.77, F167 1.85, F172 1.88", "F99": "Al43 1.78, Al15 1.82", "Al43": "F170 1.73, F168 1.75, F172 1.76, F169 1.77, F99 1.78"}, "gap_eV": {"r²SCAN+rVV10": 6.02, "HSE06-D3(BJ)": 7.42}, "dipole_e_Å": 0.46, "positions_Å": "Al15 11.12 7.30 14.75; Al17 10.87 0.34 14.80; Al35 7.53 3.87 14.70; Al43 14.56 7.33 14.50; Al44 14.53 3.80 14.86; F99 12.89 7.02 15.03; F100 10.51 4.28 12.85; F101 11.01 1.89 15.33"}, {"state": "AlF₂(OiPr)", "formula": "AlC₃H₇OF₂", "bonded_neighbours_Å": {"Al1": "F3 1.63, F2 1.64, O4 1.66"}, "bader_charges_e": {"Al1": 2.58, "F2": -0.88, "F3": -0.87, "O4": -1.44}, "homo_lumo_gap_eV": {"r²SCAN+rVV10": 5.92, "HSE06-D3(BJ)": 6.7}, "positions_Å": "Al1 8.19 10.87 7.70; F2 8.16 11.87 9.01; F3 7.99 11.55 6.23; O4 8.43 9.23 7.82; C5 8.54 8.27 8.87; C6 7.52 8.54 9.96; C7 8.39 6.89 8.26; H8 9.55 8.36 9.29; H9 7.62 7.81 10.77; H10 6.51 8.46 9.55; H11 7.65 9.54 10.38; H12 7.39 6.78 7.83; H13 8.52 6.12 9.02; H14 9.12 6.74 7.47"}, {"state": "AlF₃", "formula": "AlF₃", "bonded_neighbours_Å": {"Al1": "F4 1.63, F3 1.63, F2 1.63"}, "bader_charges_e": {"Al1": 2.6, "F4": -0.87}}, {"state": "the surface without its Al atom and 3 F, with its other metal atoms free to change sites", "formula": "Al₄₇F₁₄₁", "other_starts_relaxed_by_dft_lie_higher_by_eV": [0.34, 0.46, 0.76, 0.89], "bonded_neighbours_Å": {"Al44": "F101 1.77, F100 1.78, F99 1.81, F91 1.90, F102 1.93, F142 1.97", "F102": "Al17 1.89, Al44 1.93", "F99": "Al44 1.81, Al15 1.90", "F100": "Al44 1.78, Al14 1.80", "F101": "Al44 1.77, Al35 1.84", "Al35": "F177 1.63, F175 1.81, F104 1.82, F178 1.83, F101 1.84", "Al16": "F136 1.76, F149 1.78, F105 1.80, F178 1.82, F104 1.82, F103 1.83", "Al33": "F171 1.63, F148 1.77, F147 1.80, F172 1.81, F166 1.89"}, "gap_eV": {"r²SCAN+rVV10": 6.68, "HSE06-D3(BJ)": 8.1}, "dipole_e_Å": 0.27}]}, "run_times": ["r²SCAN+rVV10 relaxation in our DFT code, with the learned potential PET-MAD choosing the steps, 14 runs (188 to 202 atoms): 57 to 247 s each on 16 vCPUs (AMD EPYC, AMD EPYC 9755, Intel Xeon, Intel Xeon 6975P-C).", "r²SCAN+rVV10 single point in our DFT code, with a search for lower electronic states, 14 runs (188 to 202 atoms): 75 to 276 s each on 16 vCPUs (AMD EPYC, AMD EPYC 9755, Intel Xeon, Intel Xeon 6975P-C).", "search for low forms with the learned potential PET-MAD and D3(BJ), 3 runs (188 to 202 atoms): 2,751 to 7,490 s each on 16 vCPUs (AMD EPYC).", "search for low forms with the learned potential PET-MAD and D3(BJ), 3 runs (188 to 192 atoms): 2,976 to 3,801 s each on 32 vCPUs (AMD EPYC).", "rev-vdW-DF2 single point in our DFT code, with a search for lower electronic states, 4 runs (188 to 202 atoms): 57 to 162 s each on 16 vCPUs (AMD EPYC, AMD EPYC 9755).", "RPBE single point in our DFT code, with a search for lower electronic states, 4 runs (188 to 202 atoms): 40 to 116 s each on 16 vCPUs (AMD EPYC, AMD EPYC 9755, Intel Xeon).", "HSE06-D3(BJ) single point in our DFT code, with a search for lower electronic states, 2 runs (188 to 192 atoms): 16 to 24 s each on one H200.", "ωB97M-V single point in our DFT code, with a search for lower electronic states, 2 runs (188 to 192 atoms): 45 to 52 s each on one H200.", "HSE06-D3(BJ) single point in our DFT code, with a search for lower electronic states (202 atoms): 757 s on 16 vCPUs (Intel Xeon).", "a run of our DFT code that needed more memory (202 atoms): 1,128 s on 16 vCPUs (AMD EPYC 9755).", "ωB97M-V single point in our DFT code, with a search for lower electronic states, 2 runs (188 to 202 atoms): 46 to 51 s each on one H100.", "search for a molecule's low forms with the learned potential OrbMol-v2, 4 runs (2 to 14 atoms): 16 to 26 s each on 8 vCPUs (AMD EPYC).", "r²SCAN+rVV10 relaxation of a molecule in our DFT code, with the learned potential OrbMol-v2 choosing the steps, 4 runs (2 to 14 atoms): 12 to 50 s each on 16 vCPUs (AMD EPYC, Intel Xeon).", "r²SCAN+rVV10 single point of a molecule in our DFT code, with a search for lower electronic states, 4 runs (2 to 14 atoms): 29 to 79 s each on 8 vCPUs (AMD EPYC).", "rev-vdW-DF2 single point of a molecule in our DFT code, with a search for lower electronic states, 4 runs (2 to 14 atoms): 18 to 57 s each on 8 vCPUs (AMD EPYC).", "RPBE single point of a molecule in our DFT code, with a search for lower electronic states, 4 runs (2 to 14 atoms): 9 to 33 s each on 8 vCPUs (AMD EPYC).", "HSE06-D3(BJ) single point of a molecule in our DFT code, with a search for lower electronic states, 3 runs (2 to 12 atoms): 19 to 32 s each on 8 vCPUs (AMD EPYC).", "a run of our DFT code that needed more memory (12 atoms): 41 s on 8 vCPUs (AMD EPYC).", "ωB97M-V single point of a molecule in our DFT code, with a search for lower electronic states (12 atoms): 16 s on one H200.", "ωB97M-V single point of a molecule in our DFT code, with a search for lower electronic states, 2 runs (2 to 4 atoms): 63 to 66 s each on 8 vCPUs (AMD EPYC).", "HSE06-D3(BJ) single point of a molecule in our DFT code, with a search for lower electronic states (14 atoms): 53 s on 16 vCPUs (AMD EPYC).", "ωB97M-V single point of a molecule in our DFT code, with a search for lower electronic states (14 atoms): 109 s on 16 vCPUs (AMD EPYC).", "HSE06-D3(BJ) single point in our DFT code, with a search for lower electronic states (188 atoms): 29 s on one H100.", "r²SCAN+rVV10 single point of the bulk crystal in our DFT code, with a search for lower electronic states (8 atoms): 4 s on 16 vCPUs (AMD EPYC).", "rev-vdW-DF2 single point of the bulk crystal in our DFT code, with a search for lower electronic states (8 atoms): 4 s on 16 vCPUs (AMD EPYC).", "RPBE single point of the bulk crystal in our DFT code, with a search for lower electronic states (8 atoms): 3 s on 16 vCPUs (AMD EPYC).", "HSE06-D3(BJ) single point of the bulk crystal in our DFT code, with a search for lower electronic states (8 atoms): 42 s on 16 vCPUs (AMD EPYC).", "ωB97M-V single point of the bulk crystal in our DFT code, with a search for lower electronic states (8 atoms): 23 s on one H200."]}